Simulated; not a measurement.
{"material": "A free film of polar orthorhombic (Pca2₁) Hf0.5Zr0.5O2 with (101) faces, 8 layers of cations thick, at its crystal's own lattice, with 2 × (F⁻ added on the polarisation's positive face and O replaced by F on its negative one) in the cell", "series": ["A free film of polar orthorhombic (Pca2₁) Hf0.5Zr0.5O2 with (101) faces, 8 layers of cations thick, at its crystal's own lattice. What changes is what cancels the polarisation's bound charge.", "A free film of polar orthorhombic (Pca2₁) Hf0.5Zr0.5O2 with (101) faces, 8 layers of cations thick, at its crystal's own lattice, with n × (F⁻ added on the polarisation's positive face and O replaced by F on its negative one) in the cell. What changes is the number n.", "A free film of a compound in the phase polar orthorhombic (Pca2₁) with (101) faces, 8 layers of cations thick, at its crystal's own lattice, with 2 × (F⁻ added on the polarisation's positive face and O replaced by F on its negative one) in the cell. What changes is the compound."], "method": "Plane-wave PAW DFT in VASP 6.6.1, with static nuclei and a 600 eV cutoff, on a neutral periodic film of Zr8Hf8O30F4 with 14 Å of vacuum and a dipole correction. It was cut from the crystal's r²SCAN+rVV10 structure (indexed on a cell of 5.248, 5.039 and 5.061 Å at 90.0°, 90.2° and 90.0°), with a face of 5.039 × 7.304 Å at 90.0°. Hf and Zr fill alternate planes, which cross the film. Energies are on a 2×1 k-mesh that is shifted off Γ. Levels are on a 2×2 one with Γ, which can miss a band's edge, and so are HSE06's energies, as differences from r²SCAN+rVV10's. One-shot HSE06 is HSE06's energy and levels on r²SCAN+rVV10's orbitals, without self-consistency. There is no vibrational energy, substrate or electrode. The learned potential PET-MAD, with an electrostatic term of ours, relaxed 870 arrangements of a face on 1 cut of the crystal, with the inside held, and then 61 whole films. It also relaxed 10 starts made from the forms that like films take at another thickness or strain, in a smaller cell or in a like compound, or from its own with Hf and Zr exchanged. With steps from PET-MAD, r²SCAN+rVV10 relaxed 5 structures, and this is the lowest that keeps the phase. The others ended +0.05, -0.42, -0.42 and +1.06 eV from it. No larger cell was searched, and no other phase unless this film or a like one fell into it. Every atom was free, with no symmetry. The other functionals' values are single points on that structure and on its crystal's. By our own marks, a film keeps its phase if at most a twentieth of its middle layers' bonds break, as few are new, and as vectors they lie within 0.35 Å of the crystal's on average. A bond that moves by over 1.2 Å counts as broken.", "known_errors": ["We have no measured energy for this sort of ending.", "The crystals' ionisation energies in HSE06, one-shot or self-consistent, against 9 from photoemission on oxides and GaN: 7% off on average (our mark is 10%), and 3 are too large in size; the changes between them are 71% off (mark 50%), and 24 of 27 go the right way. This missed our marks.", "A search with twice the effort, from another seed, found a lower form, by over 0.02 J/m², in 3 of 34 films with an ending or moved ions that keep their phase. The largest gain was 0.09 J/m², or 8% of their mean surface energy.", "The records give the forms so found, but a film with no such start may have missed as much.", "In PBEsol, Quantum ESPRESSO's energies for each area differ from VASP's by 1.1% on average, in 82 of our bare films.", "On average over the 306 of our bare Hf0.5Zr0.5O2 films that had both, one-shot HSE06 differs from self-consistent HSE06 by 0.2% in the energy for each area, +0.05 eV (+0.6%) in the ionisation energy and +0.13 eV (+2.4%) in the gap."], "doubts": ["Some of these results are doubtful; see the notes after them."], "thickness_at_the_crystal's_density_nm": 1.45, "r²SCAN+rVV10_phase": "Of the 81 bonds that its middle has as cut, it has broken 3, and it has made 3 new. As vectors they lie 0.33 Å from the crystal's. The coordination there is 6.9. So it keeps its phase. It is only metastable, as another film that was found lies 0.42 eV a cell (26 meV per cation) lower in r²SCAN+rVV10, at the same lattice. Of the 81 bonds that that one's middle has as cut, it has broken 5, and it has made 4 new. As vectors they lie 0.38 Å from the crystal's. The coordination there is 6.8. So it has left its phase, as it was cut. Of the compound's crystals that we calculated, each turned and strained to fit, the nearest to its middle is monoclinic (P2₁/c), with the atoms a root-mean-square 0.34 Å off, and the next is polar orthorhombic (Pca2₁), at 0.39 Å. That is no close fit.", "energies": {"about": "The film's energy over that of its crystal and the gases, for the area of its two faces, so it's their mean. The cell takes up 4 HF and gives off 2 H2O, as free molecules at 0 K.", "excess_energy_J_per_m2": {"r²SCAN+rVV10": 0.916, "r²SCAN": 0.717, "PBEsol": 0.716, "LDA": 0.834, "one-shot HSE06": 0.728, "HSE06": 0.725, "spread_as_percent_of_the_main_value": 22}, "the_compound's_usual_phase": "monoclinic (P2₁/c)", "the_film's_energy_over_that_phase's_crystal_and_the_gases_meV_per_cation": {"r²SCAN+rVV10": 301.6, "r²SCAN": 260.6, "PBEsol": 260.8, "LDA": 282.9, "one-shot HSE06": 275.1, "HSE06": 274.7}, "its_own_crystal's_part_of_that_meV_per_cation": {"r²SCAN+rVV10": 38.7, "r²SCAN": 54.6, "PBEsol": 55.2, "LDA": 43.3, "one-shot HSE06": 66.1, "HSE06": 66.5}, "energy_of_the_change_from_the_bare_film_eV": {"for": "each pair of charges", "r²SCAN+rVV10": -2.966, "r²SCAN": -2.834, "PBEsol": -2.563, "LDA": -2.806, "one-shot HSE06": -2.47, "HSE06": -2.459, "methods_agree_on_the_sign": "yes"}}, "r²SCAN+rVV10_stress": {"about": "The film's stress beyond its crystal's, as the mean of its two faces. It's positive where a face would shrink, and x is along the cell's first axis.", "excess_stress_N_per_m": {"xx": 0.87, "yy": 5.23, "xy": 0.83}}, "r²SCAN+rVV10_polarisation": {"the_crystal's_bound_charge_by_formal_charges": "0.87 e on each face of the cell (38 μC/cm²), positive on the bottom", "opposite_charge_of_the_moved_ions_e": 2}, "levels_eV": {"the_top's_vacuum_over_the_bottom's": {"r²SCAN+rVV10": 1.15, "r²SCAN": 1.15, "PBEsol": 1.08, "LDA": 1.07, "HSE06": 1.21}, "about_the_edges": "Against the vacuum beside each face. The film's own edges are its last filled and first empty levels, wherever in the film they lie. The crystal's edges are those of the bulk, placed by the mean potential at the middle layers' cations, so they leave out surface states and confinement.", "the_film's_own_edges": {"r²SCAN+rVV10": {"top": {"ionisation_energy": 7.1, "electron_affinity": 3.33}, "bottom": {"ionisation_energy": 5.95, "electron_affinity": 2.18}, "gap": 3.77}, "one-shot HSE06": {"top": {"ionisation_energy": 7.82, "electron_affinity": 2.89}, "bottom": {"ionisation_energy": 6.67, "electron_affinity": 1.75}, "gap": 4.92}, "HSE06": {"top": {"ionisation_energy": 7.75, "electron_affinity": 2.99}, "bottom": {"ionisation_energy": 6.54, "electron_affinity": 1.78}, "gap": 4.76}}, "the_crystal's_edges": {"r²SCAN+rVV10": {"top": {"ionisation_energy": 7.3, "electron_affinity": 2.79}, "bottom": {"ionisation_energy": 6.15, "electron_affinity": 1.65}, "gap": 4.5}, "one-shot HSE06": {"top": {"ionisation_energy": 8.04, "electron_affinity": 2.32}, "bottom": {"ionisation_energy": 6.9, "electron_affinity": 1.17}, "gap": 5.72}, "HSE06": {"top": {"ionisation_energy": 7.99, "electron_affinity": 2.36}, "bottom": {"ionisation_energy": 6.78, "electron_affinity": 1.15}, "gap": 5.63}}, "change_in_the_crystal's_ionisation_energy_from_the_bare_film_as_the_faces'_mean": {"r²SCAN+rVV10": 0.06, "one-shot HSE06": 0.06, "HSE06": 0.03, "methods_agree_on_the_sign": "too close to tell"}}, "r²SCAN+rVV10_structure": {"about": "Coordinations are Hoppe's effective ones, with their weighted bond lengths. An anion's charge is Bader's, with its hydrogens'. A face's anions are those down to 1.2 Å under its outer layer of cations.", "space_group_within_0.05_A": "P1", "its_cut_leaves_two_like_faces": false, "the_crystal": {"coordination": 6.8, "bond_A": 2.139, "bader_charge_e": 2.67, "anions": ["4 O on 3 cations at 2.11 Å, -1.33 e", "4 O on 4 cations at 2.18 Å, -1.34 e"]}, "layers_of_cations_from_the_top": {"coordination": [5.1, 6.8, 6.6, 6.7, 7.2, 7.0, 6.4, 5.1], "bond_A": [2.051, 2.139, 2.138, 2.152, 2.181, 2.165, 2.131, 2.056], "bader_charge_e": [2.62, 2.68, 2.67, 2.67, 2.67, 2.67, 2.67, 2.63]}, "spacings_between_them_A": [1.596, 2.006, 1.82, 1.774, 1.742, 1.865, 1.694], "their_changes_from_the_crystal's_percent": [-12.2, 10.3, 0.1, -2.5, -4.2, 2.6, -6.8], "each_face's_anions_and_any_foreign_ones_inside": {"top": ["1 F on 1 cation at 1.91 Å, -0.71 e", "4 O on 3 cations at 2.12 Å, -1.31 e"], "bottom": ["2 F on 2 cations at 2.21 Å, -0.78 e", "3 O on 3 cations at 2.15 Å, -1.30 e"], "inside": ["1 F on 3 cations at 2.27 Å, -0.81 e"]}, "cell_A": [[5.039, 0.0, 0.0], [0.0, 7.304, 0.0], [0.0, 0.0, 29.7]], "fractional_positions": {"F": "0.8201 0.2037 0.7638; 0.0932 0.1126 0.5819; 0.9267 0.1673 0.2702; 0.1159 0.8266 0.2362", "O": "0.5061 0.4857 0.7045; 0.9975 0.5193 0.6994; 0.5660 0.9861 0.6982; 0.0826 0.1958 0.6689; 0.9648 0.8250 0.6424; 0.4680 0.7140 0.6404; 0.5368 0.2470 0.6383; 0.9216 0.4730 0.6084; 0.5522 0.9776 0.5817; 0.4548 0.4891 0.5764; 0.0991 0.7471 0.5518; 0.9052 0.3940 0.5212; 0.4488 0.2350 0.5184; 0.5696 0.7466 0.5162; 0.9113 0.0301 0.4996; 0.1249 0.6946 0.4639; 0.4513 0.0107 0.4555; 0.5621 0.5083 0.4555; 0.1173 0.3235 0.4433; 0.9033 0.0005 0.4127; 0.5666 0.2793 0.3942; 0.4618 0.7863 0.3917; 0.9138 0.6256 0.3863; 0.1012 0.2810 0.3553; 0.4623 0.5349 0.3350; 0.5562 0.0499 0.3305; 0.0862 0.9145 0.3287; 0.9208 0.5504 0.2965; 0.5279 0.7900 0.2752; 0.4198 0.3016 0.2666", "Hf": "0.7541 0.2654 0.7022; 0.2557 0.4578 0.6460; 0.7449 0.7104 0.5798; 0.2810 0.9654 0.5184; 0.7496 0.2374 0.4599; 0.2737 0.5134 0.4009; 0.7349 0.7775 0.3370; 0.2853 0.0261 0.2784", "Zr": "0.7284 0.7209 0.6920; 0.3127 0.9901 0.6407; 0.7173 0.2582 0.5718; 0.2716 0.5108 0.5107; 0.7491 0.7810 0.4498; 0.2719 0.0557 0.3914; 0.7412 0.3099 0.3297; 0.2848 0.5610 0.2743"}}, "notes_on_the_results": {"doubts": ["By formal charges, the crystal's polarisation and any moved ions leave over 11 μC/cm² on each face. So its energy and stress include those of the field and the changed polarisation throughout it, and aren't its faces' own.", "The bare film that its change counts from is only metastable, 0.21 J/m² over one that has left the phase, in r²SCAN+rVV10.", "It seems to have split into two opposed polar domains, so no shift is given.", "No barrier towards the lower film was calculated, so this one may only rest on a shoulder on the way there."]}, "run_times": ["a crystal's r²SCAN+rVV10 relaxation in VASP, with steps from PET-MAD, 5 runs (12 to 24 atoms): 246 to 776 s each on 16 vCPUs (AMD EPYC, Intel Xeon).", "a search of the faces with the learned potential PET-MAD, 5 runs (48 to 50 atoms): 270 to 424 s each on 16 vCPUs (AMD EPYC, Intel Xeon).", "a film's r²SCAN+rVV10 relaxation in VASP, with steps from PET-MAD, 11 runs (48 to 50 atoms): 353 to 2,251 s each on 16 vCPUs (AMD EPYC, Intel Xeon).", "relaxations with the learned potential PET-MAD, 6 runs (48 to 50 atoms): 37 to 144 s each on 8 vCPUs (AMD EPYC, Intel Xeon).", "a film's single points in VASP, in r²SCAN+rVV10, r²SCAN, PBEsol and the LDA, with Bader's charges by critic2, 2 runs (48 to 50 atoms): 749 to 1,227 s each on 16 vCPUs (AMD EPYC).", "a film's one-shot HSE06 single point in VASP, after one in r²SCAN+rVV10, 2 runs (48 to 50 atoms): 612 to 999 s each on 16 vCPUs (AMD EPYC).", "a film's HSE06 single point in VASP, after one in r²SCAN+rVV10, 2 runs (48 to 50 atoms): 5,408 to 6,203 s each on 32 vCPUs (AMD EPYC, Intel Xeon).", "a crystal's single points in VASP, in r²SCAN+rVV10, r²SCAN, PBEsol and the LDA, with Bader's charges by critic2 (12 atoms): 143 s on 8 vCPUs (Intel Xeon).", "a crystal's one-shot HSE06 single point in VASP, after one in r²SCAN+rVV10, 3 runs (12 atoms): 174 to 288 s each on 8 vCPUs (AMD EPYC).", "a crystal's HSE06 single point in VASP, after one in r²SCAN+rVV10, 3 runs (12 atoms): 929 to 1,161 s each on 32 vCPUs (AMD EPYC).", "a crystal's single points in VASP, in r²SCAN+rVV10, r²SCAN, PBEsol and the LDA, with Bader's charges by critic2, 2 runs (12 atoms): 169 to 322 s each on 16 vCPUs (AMD EPYC).", "a molecule's r²SCAN+rVV10 relaxation in VASP, and its single points in the other functionals, 2 runs (2 to 3 atoms): 457 to 496 s each on 16 vCPUs (AMD EPYC)."]}